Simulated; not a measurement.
{"formula": "CuVP2S6", "space_group": "P1", "property": "band gap and magnetic moments under pressure", "method": {"name": "r²SCAN+rVV10, from cells of slightly less and more volume with the shape and atoms relaxed, at 0 K", "program": "dft", "known_error": "In our tests of r²SCAN on nine mostly stiff crystals without moments, the gap's dE/d ln V was on average 1.0 eV from the measured one and its dE/dP 7 meV per GPa, though a soft crystal's error per GPa can be many times that, and those tests say nothing of a magnet's slopes."}, "notes": ["Its molecules, chains or layers are only weakly bound to one another, so the modulus, and any slope per GPa, is rough.", "The remaining notes are on the crystal's structure and ground state.", "Without a U, the gap in r²SCAN+rVV10 of a compound with moments on an open d shell can be several times too narrow.", "r²SCAN+rVV10 can choose the wrong magnetic order, or give one to a crystal that really has none."], "caution": "The crystal's structure or ground state is in some doubt; see the notes after the results.", "values": {"gap_slope_with_pressure_meV_per_GPa": -39.4, "gap_slope_with_log_volume_eV": 1.14, "least_direct_gap_slope_with_log_volume_eV": 1.09, "log_moment_slope_with_log_volume": 0.17, "hydrostatic_bulk_modulus_GPa": 28.8}, "structure": {"cell": {"a": 5.961, "b": 6.019, "c": 6.731, "alpha": 81.67, "beta": 73.09, "gamma": 59.56}, "sites": [["Cu", "1a", 0, 0, 0], ["V", "1a", 0.7071, 0.6831, 0.7711], ["P", "1a", 0.3437, 0.3401, 0.9496], ["P", "1a", 0.4522, 0.3355, 0.6113], ["S", "1a", 0.131, 0.3606, 0.5449], ["S", "1a", 0.3557, 0.9927, 0.0442], ["S", "1a", 0.5016, 0.6548, 0.5343], ["S", "1a", 0.6243, 0.3767, 0.0374], ["S", "1a", 0.7949, 0.9993, 0.5304], ["S", "1a", 0.9648, 0.6477, 0.0346]], "relaxed_in": "r²SCAN+rVV10", "starting_structure": "a calculated one from the Materials Project"}, "ground_state": {"method": "r²SCAN+rVV10", "program": "dft", "energy_above_hull_meV_per_atom": 18, "band_gap_eV": 0.59, "magnetic_order": "ferromagnetic", "kind_of_order_is_decided_in_this_method": false}, "notes_on_the_results": {"notes": ["With 2% less and more volume (steps of 0.02 in ln V), and the shape and atoms relaxed, in the same magnetic order, the pressure changes by +0.63 and −0.52 GPa, which is a bulk modulus of 28.8 GPa. Each 1% of volume changes a by 0.13%, b by 0.13% and c by 0.67%, and the angles too.", "The r²SCAN+rVV10 gap changes by −25 meV when squeezed and by +21 meV when stretched, so dE/d ln V is 1.14 eV and dE/dP is −39.4 meV per GPa.", "The least direct gap changes by −24 meV when squeezed and by +20 meV when stretched, so its dE/d ln V is 1.09 eV and its dE/dP is −37.8 meV per GPa.", "The integral of the spin density's size, which is 0.25 μB per atom, changes by −0.36% when squeezed and by +0.30% when stretched, so d ln m/d ln V is 0.17. The net moment doesn't change.", "The remaining notes are on the crystal's structure and ground state.", "The magnetic order is undecided, since the lowest states are too close to rank with confidence.", "The gap depends on the order: in r²SCAN+rVV10 and on the same k-points, another state, with opposed spins and no net moment, has a gap that is 0.08 eV wider."]}, "run_times": {"this_property": ["r²SCAN+rVV10 relaxation in a fixed cell, 9 runs (10 atoms, 210 k-points, spin-polarised): from 37 s (1 step) to 5.6 min (7 steps) on 16 vCPUs, summing to 19 min.", "r²SCAN+rVV10 single point with band energies, 3 runs (10 atoms, 210 k-points, bands at 102 k-points, spin-polarised): 16 to 73 s each on 16 vCPUs, summing to 1.8 min.", "Together these used 5.4 vCPU-hours."]}}